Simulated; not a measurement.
{"defect": "interstitial O", "place": "0.1 Å into the monolayer WS₂ from interface 1, monolayer WS₂ under amorphous HfO₂", "stack": "amorphous HfO₂ on monolayer WS₂", "series": ["interstitial O in a stack of amorphous HfO₂ on monolayer WS₂, by its depth at interface 1, monolayer WS₂ under amorphous HfO₂"], "model": "The clean cell has 198 atoms and is 12.7 × 11.0 Å in the plane. It repeats 6 Å of monolayer WS₂ and 13 Å of amorphous HfO₂, with no vacuum. The periodic stack alternates unstrained monolayer WS₂ with amorphous HfO₂, whose outermost O atoms are 11 Å apart, across van der Waals gaps. One S atom has a weak bond of 2.9 Å to an exposed Hf. The oxide's faces have 2.9 hydroxyl groups per nm². The oxide was melted and quenched alone, between flat walls, on the learned potential NEP89, and then annealed on the learned potential PET-MAD, while a restraint kept the film from polarising along the normal. This one was chosen from 8 that r²SCAN+rVV10 relaxed, by their energies, gaps, built-in fields and odd coordinations. It was made with Mo, of which W then replaced all. r²SCAN+rVV10 aged it by keeping whichever of 294 local disturbances lowered it without ordering the glass further, and relaxed its atoms and its period. It is one model of many possible local structures.", "method": "Plane-wave PAW DFT in our DFT code, with waves that fade out about a cutoff of 510 eV and end at 561, the one k-point (¼, ¼, ¼) and 0.01 eV of Gaussian smearing. The meta-GGA r²SCAN and the screened hybrid HSE06 each relaxed all the atoms, at a fixed lattice. In this stack r²SCAN has rVV10 and HSE06 has D3(BJ), and the others have no dispersion. In the model that corrects for periodic images, the sheet has its bulk crystal's permittivities over one layer's spacing, and a further 0.6 Å of vacuum, with smoothed edges, parts it from the insulator on each side. That width was fitted to the far atoms' potentials in 58 charged states of such stacks with glasses, and in five with h-BN. The learned potential PET-MAD, which knows no charge, relaxed 74 starts near this site and proposed 26 forms. Rough neutral single points, and then the relaxed states' orbitals, suggested which charges could be stable with the Fermi level between about -0.3 and 2.3 eV on HSE06's scale below. No charge past ±4 was tried, nor past ±2 in a cell that differs from the clean one only by an O atom or an added H. r²SCAN relaxed the likeliest forms, and some that were built by rule, with the charge +2, +1, 0, −1 or −2. In each charge that it held, it also relaxed any new form among the lowest two that another learned potential found from those forms and 32 or more distortions. That search had two rounds, whose starts and forms are counted together, repeats included. The second had more and other distortions, and handed up to twice as many forms to r²SCAN. HSE06 relaxed the lowest of them and further starts, with the charge +1, 0, −1 or −2. Each charge's lowest state was then solved again, in every functional, with a free spin and a search for lower electronic states. A charge counts only if it stays at the defect. Its periodic images are removed by this study's own solution of Komsa and Pasquarello's model, with a Gaussian charge and a fitted dipole between layers of calculated permittivity, lined up at the far atoms. As a check, HSE06 relaxed each state again in a cell of twice the area, without that search. A layer's band edges are calculated apart, in the same functional on a k-mesh, and lined up by the potential at its inner atoms. They are the bulk material's, and lack a thin layer's confinement, though a monolayer's are those of the lone sheet. A crystal's have r²SCAN's shift from spin–orbit coupling, which nothing else has, and a glass's lie in the tails of its bands. No energy has vibrations or temperature.", "known_errors": "Against 10 measured levels of dangling bonds at Si and SiC under SiO₂, HSE06 was 0.58 eV off on average (28% of the gap). That failed our check, as it did no better between like cases than predicting no change. On Si its +1/0 levels were on average 0.31 eV too low (28%), and its 0/−1 levels 0.13 eV too high (12%). On SiC those of a C adatom over a second-layer C, which may not be the measured centre, were 2.01 eV too high (62%). Against 46 measured levels of main-group defects in bulk crystals, placed in the middle of such stacks' channels, HSE06 gave a value for 43, and was 0.13 eV off on average (7% of the gap). That missed our marks, but beat predicting no change between like cases. Against 24 measured levels of transition metals placed likewise, HSE06 was 0.18 eV off on average (13% of the gap). That passed our check. Against 9 measured levels in insulators, which are less surely assigned, HSE06 gave a value for 7, and was 0.54 eV off on average (8% of the insulator's calculated gap), mostly too low. That missed our marks, but beat predicting no change between like cases. Against 36 measured valence offsets at insulators, HSE06 was 0.73 eV off on average (36% of their size), mostly too low. That missed our marks, but beat predicting no change between like cases. HSE06's isotropic hyperfine couplings were a median of 22% from 9 measured ones. That missed our marks, but beat predicting no change between like cases. A 4×4 k-mesh moved r²SCAN's formation energies of seven defects by up to 0.03 eV (about 1%) in a stack on Si that is 12 Å wide, and a Si vacancy's by 0.18 eV (about 5%) in one of 11 Å. The search for forms had one round unless the method says two, and it can miss a lower one, above all in a glass. After one round, a harder search put some charge over 0.1 eV lower in r²SCAN in 18 of 70 random defects, by 0.55 eV on average (19% of those formation energies) and up to 1.3. After two, a third round did so in 8 of 50 others, by 0.47 eV on average (23% of those formation energies) and up to 1.0. A state with fewer than two unpaired electrons had our DFT code's light search for lower electronic states, and its standard one lowered none of 180 such states. In 139 defects, VASP's r²SCAN levels on the same structures differed by 0.02 eV on average (0.8% of the first layer's HSE06 gap).", "notes": ["In HSE06's charge −2 one of the stack's own H atoms has left its bond (O155–H191), which makes another defect. Its energy and levels include that reaction."], "conventions": "Edges, levels and orbitals count from each functional's own valence edge of monolayer WS₂, where that layer comes nearest to the defect. A formation energy has the Fermi level there, and exchanges atoms with O₂ molecules. Atoms keep their numbers in the clean stack. The near atoms' places count from the defect's centre, with z across the layers. Each is at its periodic image nearest that, so a bond may cross the cell's edge. An IAO charge is an atom's charge in our DFT code's intrinsic atomic orbitals. A distortion leaves out any shift of the whole sheet against the film.", "band_edges_eV": {"HSE06": {"monolayer WS₂": {"valence": 0.0, "conduction": 2.07}, "amorphous HfO₂": {"valence": -1.26, "conduction": 4.3}}, "HISS": {"monolayer WS₂": {"valence": 0.0, "conduction": 2.15}, "amorphous HfO₂": {"valence": -1.71, "conduction": 4.64}}, "TASK": {"monolayer WS₂": {"valence": 0.0, "conduction": 1.78}, "amorphous HfO₂": {"valence": -0.72, "conduction": 4.6}}, "r²SCAN": {"monolayer WS₂": {"valence": 0.0, "conduction": 1.71}, "amorphous HfO₂": {"valence": -0.78, "conduction": 3.64}}}, "lowest held charges as the Fermi level rises through the gap of monolayer WS₂": {"HSE06": ["0", "−2"], "HISS": ["0", "−2"], "TASK": ["0", "−2"], "r²SCAN": ["0", "−2"]}, "charge_transition_levels": [{"charges": "0/−1", "eV": {"HSE06": 1.94, "HISS": 2.01, "TASK": 1.92, "r²SCAN": 1.59}, "against monolayer WS₂": {"in the gap": ["HSE06", "HISS", "r²SCAN"], "over the conduction edge": ["TASK"]}, "in_HSE06": {"both_charges_can_be_the_lowest": false, "note": "The two charges differ in their bonds, so the distortion and any relaxation energy include that rebonding, which may have a barrier.", "from the edges of monolayer WS₂, eV": {"over_valence": 1.94, "under_conduction": 0.13}, "from the edges of amorphous HfO₂, eV": {"over_valence": 3.2, "under_conduction": 2.36}, "at the fixed atoms of charge −1": {"vertical_level_eV": 1.45, "relaxation_energy_eV": 0.49}, "eV in a cell of twice the area": 1.99}}, {"charges": "0/−2", "eV": {"HSE06": 1.12, "HISS": 1.2, "TASK": 1.11, "r²SCAN": 0.79}, "against monolayer WS₂": {"in the gap": ["HSE06", "HISS", "TASK", "r²SCAN"]}, "in_HSE06": {"both_charges_can_be_the_lowest": true, "note": "The two charges differ in their bonds, so the distortion and any relaxation energy include that rebonding, which may have a barrier.", "from the edges of monolayer WS₂, eV": {"over_valence": 1.12, "under_conduction": 0.95}, "from the edges of amorphous HfO₂, eV": {"over_valence": 2.38, "under_conduction": 3.18}, "eV in a cell of twice the area": 1.11}}, {"charges": "−1/−2", "eV": {"HSE06": 0.3, "HISS": 0.39, "TASK": 0.29, "r²SCAN": 0.0}, "against monolayer WS₂": {"in the gap": ["HSE06", "HISS", "TASK", "r²SCAN"]}, "in_HSE06": {"both_charges_can_be_the_lowest": false, "note": "The two charges differ in their bonds, so the distortion and any relaxation energy include that rebonding, which may have a barrier.", "from the edges of monolayer WS₂, eV": {"over_valence": 0.3, "under_conduction": 1.77}, "from the edges of amorphous HfO₂, eV": {"over_valence": 1.56, "under_conduction": 4.0}, "at the fixed atoms of charge −1": {"vertical_level_eV": 2.14, "relaxation_energy_eV": 1.84}, "eV in a cell of twice the area": 0.23}}], "U = E(q+1) + E(q−1) − 2E(q), in eV, by q": {"−1": {"HSE06": -1.64, "HISS": -1.62, "TASK": -1.62, "r²SCAN": -1.59}}, "charge_states": [{"charge": "0", "formation_energy_eV": {"HSE06": -0.7, "HISS": -0.52, "r²SCAN": -0.81}, "in_HSE06": {"net_spin_moment_mu_B": 0, "atoms": [{"atom": "O199", "bonds_angstrom": {"S18": 1.498}, "iao_charge": -0.89}], "new_bonds_angstrom": {"S18–O199": 1.5}, "largest_move_of_a_host_atom_angstrom": {"within 5 Å": 1.23, "beyond": 0.27}, "included_correction_for_periodic_images_eV": 0.0, "near_atoms_angstrom": {"O199": [0.0, 0.0, 0.0], "S18": [0.04, -0.01, -1.5], "H192": [1.06, -1.4, 0.91], "H191": [1.8, 1.84, 1.12], "Hf53": [-0.78, 1.03, 2.54], "O137": [1.89, -1.72, 1.27], "O155": [1.75, 1.28, 1.91], "O124": [-2.22, -0.45, 2.23], "O157": [0.15, -0.87, 3.14], "S7": [-3.1, -0.03, -1.42], "S21": [-1.52, 2.74, -1.42], "S39": [-1.51, -2.78, -1.42], "W17": [-1.54, -0.96, -2.98], "W32": [0.08, 1.84, -2.97], "S33": [1.66, 2.74, -1.4], "W29": [1.68, -0.96, -2.94], "S30": [3.26, -0.03, -1.39]}}, "change of HSE06's formation energy in a cell of twice the area, eV": 0.01, "higher_forms_without_the_electronic_search": {"HSE06": [{"eV_higher": 0.22, "net_spin_moment_mu_B": 0, "new_bonds_angstrom": {"S10–O199": 1.47, "Hf52–O143": 2.36, "Hf58–O159": 2.54, "Hf77–O199": 2.24}}], "r²SCAN": [{"eV_higher": 0.03, "net_spin_moment_mu_B": 0, "new_bonds_angstrom": {"S18–O199": 1.5, "Hf53–O199": 2.67}}, {"eV_higher": 0.17, "net_spin_moment_mu_B": 0, "new_bonds_angstrom": {"S10–O199": 1.48, "Hf58–O159": 2.52, "Hf77–O199": 2.22}}, {"eV_higher": 0.54, "net_spin_moment_mu_B": 0, "new_bonds_angstrom": {"S7–O199": 1.48}}, {"eV_higher": 1.54, "net_spin_moment_mu_B": 0, "new_bonds_angstrom": {"Hf69–O95": 2.62, "Hf69–O199": 2.1, "Hf75–O199": 2.13, "Hf77–O160": 2.29, "O160–O199": 1.47}, "broken_bonds_angstrom": {"Hf75–O160": 3.04}}, {"eV_higher": 1.78, "net_spin_moment_mu_B": 0, "new_bonds_angstrom": {"S7–O199": 1.56, "W20–O199": 2.1}}, {"eV_higher": 1.81, "net_spin_moment_mu_B": 0, "new_bonds_angstrom": {"Hf53–O199": 2.21, "Hf58–O159": 2.52, "Hf77–O199": 2.15, "O183–O199": 1.5}}, {"eV_higher": 1.87, "net_spin_moment_mu_B": 0, "new_bonds_angstrom": {"S10–O199": 1.58, "W20–O199": 2.16, "Hf58–O159": 2.55}}]}}, {"charge": "−1", "formation_energy_eV": {"HSE06": 1.24, "HISS": 1.49}, "in_HSE06": {"net_spin_moment_mu_B": 1, "atoms": [{"atom": "O199", "bonds_angstrom": {"S18": 1.538, "Hf53": 2.349}, "bond_angles_degrees": [170.1], "iao_charge": -0.88}], "new_bonds_angstrom": {"S18–O199": 1.54, "Hf53–O199": 2.35}, "largest_move_of_a_host_atom_angstrom": {"within 5 Å": 0.49, "beyond": 0.42}, "hirshfeld_spins": {"W29": 0.19, "S18": 0.12, "W1": 0.07, "O199": 0.07}, "hyperfine_couplings_MHz": [{"atom": "S18", "isotope": "S-33", "isotropic": 260.6, "principal_values": [254.2, 262.5, 265.1]}, {"atom": "O199", "isotope": "O-17", "isotropic": -66.8, "principal_values": [-93.4, -54.0, -52.9]}, {"atom": "W29", "isotope": "W-183", "isotropic": 39.7, "principal_values": [29.3, 39.6, 50.2]}, {"atom": "S19", "isotope": "S-33", "isotropic": 8.9, "principal_values": [4.1, 4.7, 18.0]}], "localised_orbitals": [{"eV": 1.54, "spin": "up", "filling": 1.0, "share_on_the_near_atoms": 0.44, "largest_shares": {"W29": 0.14, "S18": 0.11, "W1": 0.07, "W48": 0.06}}, {"eV": 2.17, "spin": "down", "filling": 0.0, "share_on_the_near_atoms": 0.43, "largest_shares": {"W29": 0.1, "S18": 0.1, "S19": 0.06, "O199": 0.05}}], "included_correction_for_periodic_images_eV": 0.04, "near_atoms_angstrom": {"O199": [-0.22, 0.37, 0.2], "S18": [-0.05, 0.15, -1.31], "Hf53": [-0.76, 0.97, 2.4], "H191": [1.83, 1.8, 1.12], "O155": [1.82, 1.26, 1.92], "O137": [1.91, -1.81, 1.33], "H192": [1.64, -2.39, 0.62], "O124": [-2.21, -0.51, 2.22], "O157": [0.16, -0.93, 3.16], "W29": [1.52, -0.78, -2.9], "S39": [-1.56, -2.67, -1.41], "W17": [-1.53, -0.8, -2.93], "S7": [-3.16, 0.09, -1.41], "W32": [0.02, 1.89, -2.93], "S30": [3.21, 0.05, -1.37], "S33": [1.61, 2.85, -1.38], "S21": [-1.57, 2.86, -1.42]}}, "change of HSE06's formation energy in a cell of twice the area, eV": 0.06, "higher_forms_without_the_electronic_search": {"r²SCAN": [{"eV_higher": 0.36, "net_spin_moment_mu_B": 1, "new_bonds_angstrom": {"S10–O199": 1.52, "Hf58–O159": 2.54, "Hf77–O199": 2.12}}, {"eV_higher": 0.79, "net_spin_moment_mu_B": 1, "new_bonds_angstrom": {"S7–O199": 1.56, "Hf69–O199": 2.17, "Hf77–O160": 2.61}}]}}, {"charge": "−2", "formation_energy_eV": {"HSE06": 1.54, "HISS": 1.88}, "in_HSE06": {"net_spin_moment_mu_B": 0, "atoms": [{"atom": "O199", "bonds_angstrom": {"H191": 0.982, "Hf53": 1.949}, "bond_angles_degrees": [107.1], "iao_charge": -0.83}, {"atom": "Hf53", "bonds_angstrom": {"O199": 1.949, "O183": 1.969, "O124": 2.048, "O110": 2.111, "O120": 2.227, "O157": 2.5}, "iao_charge": 1.57, "iao_charge_in_the_clean_stack": 1.6}, {"atom": "O155", "bonds_angstrom": {"Hf59": 1.989, "Hf70": 1.995}, "bond_angles_degrees": [137.2], "iao_charge": -0.79, "iao_charge_in_the_clean_stack": -0.85}, {"atom": "H191", "bonds_angstrom": {"O199": 0.982}, "iao_charge": 0.36, "iao_charge_in_the_clean_stack": 0.37}], "new_bonds_angstrom": {"Hf53–O199": 1.95, "H191–O199": 0.98}, "broken_bonds_angstrom": {"Hf53–O155": 3.28, "O155–H191": 1.6}, "largest_move_of_a_host_atom_angstrom": {"within 5 Å": 0.98, "beyond": 0.17}, "included_correction_for_periodic_images_eV": 0.24, "near_atoms_angstrom": {"O199": [0.0, 1.15, 0.84], "S18": [0.32, -0.24, -1.49], "H191": [0.93, 1.21, 1.13], "O137": [1.8, -1.62, 1.32], "Hf53": [-1.1, 1.21, 2.45], "H192": [1.83, -2.29, 0.64], "S21": [-1.26, 2.51, -1.47], "S7": [-2.85, -0.24, -1.45], "O124": [-2.35, -0.4, 2.24], "O155": [2.17, 1.31, 2.14], "O157": [0.06, -0.86, 3.23], "W32": [0.31, 1.59, -3.03], "S33": [1.88, 2.51, -1.48], "W17": [-1.27, -1.15, -3.02], "S39": [-1.26, -2.97, -1.44], "Hf70": [3.36, -0.2, 1.61], "W29": [1.89, -1.14, -3.04], "S30": [3.46, -0.23, -1.47], "O183": [-2.3, 2.56, 1.67], "O120": [0.06, 2.82, 3.44], "O110": [-1.48, 1.06, 4.52], "Hf59": [2.22, 2.83, 3.42]}}, "change of HSE06's formation energy in a cell of twice the area, eV": -0.01, "higher_forms_without_the_electronic_search": {"r²SCAN": [{"eV_higher": 2.03, "net_spin_moment_mu_B": 0, "new_bonds_angstrom": {"S10–O199": 1.63, "Hf58–O159": 2.53, "Hf77–O199": 2.0}}]}}], "to_add_to_HSE06's_formation_energies_eV": {"with O from amorphous HfO₂ that is in equilibrium with the element Hf": 5.25}, "charges_tried_and_not_held": {"HSE06": {"+1": "a hole lay in the stack's own filled states, wholly or in part"}, "r²SCAN": {"+2": "a hole lay in the stack's own filled states, wholly or in part"}}, "agreement_of_the_functionals": {"formation_energies_of_one_sign": "3 of 3"}, "run_times": ["r²SCAN relaxation in our DFT code (198 atoms): 143 s on 16 vCPUs (AMD EPYC).", "search of the defect's forms with the learned potential PET-MAD, 2 runs (199 atoms): 284 to 332 s each on 16 vCPUs (AMD EPYC).", "r²SCAN single point with a search for lower states in our DFT code (198 atoms): 217 s on 16 vCPUs (AMD EPYC).", "r²SCAN rough single points on the proposed forms in our DFT code, 5 runs (199 atoms): 60 to 212 s each on 16 vCPUs (AMD EPYC 9755).", "r²SCAN relaxation in our DFT code, 25 runs (198 to 199 atoms): 15 to 48 s each on one H100.", "relaxations with a learned potential, and not DFT, 5 runs (199 atoms): 9 to 19 s each on one shared H100.", "r²SCAN single point with a search for lower states in our DFT code, 4 runs (199 atoms): 16 to 19 s each on one H100.", "HSE06 relaxation in our DFT code (198 atoms): 1,190 s on 16 vCPUs (AMD EPYC).", "HSE06 single point with a search for lower states in our DFT code (198 atoms): 57 s on one H200.", "HSE06 relaxation in our DFT code, 8 runs (199 to 397 atoms): 24 to 244 s each on one H100.", "HSE06 single point with a search for lower states in our DFT code, 5 runs (199 atoms): 55 to 64 s each on one H100.", "HISS single point with a search for lower states in our DFT code, 4 runs (198 to 199 atoms): 75 to 91 s each on one H100.", "TASK single point with a search for lower states in our DFT code, 3 runs (199 atoms): 22 to 25 s each on one H100.", "TASK single point with a search for lower states in our DFT code (198 atoms): 602 s on 16 vCPUs (AMD EPYC).", "HSE06 relaxation in our DFT code (396 atoms): 54 s on one H200."]}